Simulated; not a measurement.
{"formula": "MnVF5·2H2O", "space_group": "Imma", "property": "effective masses", "method": {"name": "r²SCAN+U without spin–orbit coupling or phonons, as the bare bands' conductivity masses, averaged over each edge's carriers at 300 K", "program": "The DFT code and BoltzTraP2 26.3.1"}, "notes": ["A carrier's mass is the harmonic mean over directions.", "The distance to the next band is the least at one k-point, among the states within 0.1 eV of the edge.", "The masses are averaged over magnetic domains.", "The moments are held in their order, which a real crystal may have lost at 300 K. Another order, even of nearly the same energy, can halve or double a heavy mass.", "Values are capped at 50 mₑ. A heavier mass is only rough, and the interpolation's noise can make it far too light.", "These masses can depend strongly on the U, and with the same U two codes differed by a quarter in one of our tests. Real carriers in such a crystal may hop as small polarons, which are left out.", "Coordinates of k are in the reciprocal axes of the conventional cell.", "The remaining notes are on the crystal's structure and ground state.", "In our tests on five chlorides and bromides, the gap in r²SCAN with a U was up to 1.5 eV too narrow. We have tested no fluoride, whose gap may be several eV too narrow.", "r²SCAN+U can choose the wrong magnetic order, or give one to a crystal that really has none."], "caution": "Some of these results are doubtful; see the notes after them.", "values": {"electron_mass_mₑ": "over 50", "electron_masses_by_direction_mₑ": {"along b": "over 50", "along c": "over 50", "along a": "over 50"}, "electron_density_of_states_mass_mₑ": 30, "effective_density_of_conduction_states_at_300_K_per_cm3": 4.2e+21, "conduction_bottom_at": "zone-boundary point k = (0.5, 0.5, 0)", "distance_to_the_next_conduction_band_of_its_spin_eV": 1.23, "hole_mass_mₑ": 7.5, "hole_masses_by_direction_mₑ": {"along b": 4.7, "along a": 9.4, "along c": 13}, "hole_density_of_states_mass_mₑ": 15, "effective_density_of_valence_states_at_300_K_per_cm3": 1.4e+21, "valence_top_at": "zone-boundary point k = (0, 0.5, 0.5)", "distance_to_the_next_valence_band_of_its_spin_eV": 0.06}, "structure": {"cell": {"a": 7.666, "b": 10.916, "c": 6.574}, "sites": [["Mn", "4a", 0, 0, 0], ["V", "4c", 0.25, 0.25, 0.25], ["O", "8h", 0, 0.0695, 0.6946], ["H", "16j", 0.1011, 0.0917, 0.6135], ["F", "4e", 0, 0.25, 0.3292], ["F", "16j", 0.2103, 0.1248, 0.0497]], "relaxed_in": "r²SCAN+U (U = 1.7 eV on Mn and 1 eV on V)", "starting_structure": "a calculated one from the Materials Project"}, "ground_state": {"method": "r²SCAN+U", "program": "dft", "energy_above_hull_meV_per_atom": 0, "magnetic_order": "antiferromagnetic", "kind_of_order_is_decided_in_this_method": false}, "notes_on_the_results": {"notes": ["Electrons, whose edge lies at the zone-boundary point k = (0.5, 0.5, 0): 150 mₑ along b, 210 along c and 300 along a, with a harmonic mean of 200. Their density-of-states mass, with all bands and valleys, is 30.4 mₑ. At the edge's own wavevector, the next band of its spin lies 1.28 eV higher. Among the states within 0.1 eV of the edge, that vertical distance falls to about 1.23 eV.", "HSE06 puts a band edge in another valley, so the masses may differ from these.", "The gap of these bands, 1.81 eV, is well under HSE06's, 3.54, but HSE06 can overstate the gaps of such compounds, so either may be the nearer.", "The remaining notes are on the crystal's structure and ground state.", "The magnetic order is undecided, since the lowest states are too close to rank with confidence.", "The gap depends on the order: in r²SCAN+U and on the same k-points, another state, with a net moment of 5.0 μB per formula unit, has a gap that is 0.05 eV narrower."], "on_the_method": {"known_error": "We have no test on magnets or on bands as narrow as its electrons' and holes', whose masses depend strongly on the functional and the U, and whose real carriers often hop as small polarons."}}, "run_times": {"this_property": ["r²SCAN+U single point with band energies, 4 runs (26 atoms, 144 k-points, spin-polarised): from 50 s (bands at 98 k-points) to 94 s (bands at 320 k-points) on 16 vCPUs (AMD EPYC), summing to 4.6 min.", "BoltzTraP2, band interpolation and Boltzmann transport (26 atoms, 6 bands, 362 irreducible k-points): 7 s on 4 vCPUs (AMD EPYC).", "Together these used 74 vCPU-minutes."]}}